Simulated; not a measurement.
{"formula": "Nd2NiO4", "space_group": "Cmce", "property": "phonon spectrum", "method": {"name": "harmonic phonons by finite displacements in r²SCAN+U", "program": "Our DFT code for the forces and phonopy 4.13 for the interpolation, with our own scripts for the force constants and sums", "known_error": "In our tests of r²SCAN, 11 of 136 crystals with a measured structure had an imaginary mode, and in 7 crystals whose lowest mode was at 20i to 73i cm⁻¹, VASP's lay within 9 cm⁻¹ of it."}, "notes": ["The force constants are from frozen waves at 6 distinct wavevectors, on a superlattice that is at least 10 Å across.", "The LO–TO splitting is from Born charges and ε∞ found by perturbation theory in our DFT code with PBEsol+U, on the crystal as relaxed in PBEsol+U, with a U of 6.2 eV on Ni, so the longitudinal modes and the highest frequency are less sure than the rest.", "The zone's boundary is listed only where a wave doubles the cell.", "A negative frequency is an imaginary one.", "Wavevectors q are in the reciprocal axes of the conventional cell. After ≡ comes the shortest equivalent one.", "Our tests of these vibrations against measurement had no crystal with a partly filled 4f shell in the core.", "The remaining notes are on the crystal's structure and ground state.", "Nd is calculated as trivalent, with its 4f electrons held in the core, so their moment and levels are left out. Its PAW file is pslibrary's, regenerated with an added f projector that was set by agreement with VASP.", "In our tests on oxides of divalent Mn or Ni, the gap in r²SCAN with a U was mostly too narrow, by up to 1.8 eV.", "r²SCAN+U can choose the wrong magnetic order, or give one to a crystal that really has none."], "caution": "Some of these results are doubtful; see the notes after them.", "values": {"has_imaginary_modes": true, "most_imaginary_frequency_cm-1": -47, "most_imaginary_at": "q = (1, 0, 0) ≡ (0, 1, 0)", "highest_frequency_cm-1": 712, "optical_frequencies_at_gamma_cm-1": [50, 72, 74, 93, 112, 116, 128, 151, 168, 169, 170, 175, 182, 187, 201, 216, 222, 229, 263, 269, 296, 300, 329, 335, 336, 337, 338, 349, 389, 389, 411, 437, 473, 519, 521, 540, 639, 664, 711], "frequencies_at_zone_boundary_cm-1": {"q = (1, 0, 0) ≡ (0, 1, 0)": [-47, 52, 54, 78, 78, 102, 114, 123, 141, 145, 149, 150, 153, 163, 165, 166, 174, 181, 187, 254, 258, 264, 281, 283, 304, 315, 334, 339, 351, 359, 382, 395, 404, 457, 462, 475, 506, 540, 605, 639, 664, 711], "q = (1, 0, 1/2) ≡ (0, 1, 1/2)": [-45, -45, 59, 59, 80, 80, 118, 118, 121, 121, 143, 143, 157, 157, 180, 180, 205, 205, 244, 244, 264, 264, 286, 286, 304, 304, 314, 314, 341, 341, 398, 398, 413, 413, 483, 483, 535, 535, 593, 593, 708, 708], "q = (1/2, 1/2, 0)": [67, 67, 96, 96, 105, 105, 125, 125, 137, 137, 149, 149, 165, 165, 191, 191, 231, 231, 249, 249, 257, 257, 297, 297, 308, 308, 324, 324, 358, 358, 366, 366, 420, 420, 466, 466, 516, 516, 606, 606, 699, 699], "q = (0, 0, 1/2)": [67, 67, 70, 70, 74, 74, 83, 83, 118, 118, 132, 132, 167, 167, 200, 200, 209, 209, 238, 238, 261, 261, 288, 288, 304, 304, 321, 321, 334, 334, 373, 373, 424, 424, 493, 493, 534, 534, 593, 593, 709, 709], "q = (1/2, 1/2, 1/2)": [75, 75, 81, 81, 96, 96, 99, 99, 138, 138, 148, 148, 169, 169, 181, 181, 208, 208, 257, 257, 277, 277, 287, 287, 321, 321, 340, 340, 355, 355, 386, 386, 399, 399, 487, 487, 517, 517, 647, 647, 657, 657]}, "dispersion_cm-1": {"(ζ, 0, 0)": {"ζ = 0": [0, 0, 0, 50, 72, 93, 112, 116, 128, 151, 168, 169, 170, 175, 182, 187, 201, 201, 219, 222, 229, 263, 269, 296, 300, 329, 335, 337, 338, 349, 389, 389, 411, 437, 440, 473, 519, 521, 540, 664, 672, 711], "ζ = 1/2*": [56, 80, 87, 101, 105, 112, 113, 126, 131, 140, 148, 150, 167, 173, 193, 196, 220, 235, 240, 246, 261, 276, 288, 300, 301, 305, 319, 332, 347, 358, 367, 391, 408, 417, 452, 494, 494, 524, 606, 606, 699, 699], "ζ = 1": [-47, 52, 54, 78, 78, 102, 114, 123, 141, 145, 149, 150, 153, 163, 165, 166, 174, 181, 187, 254, 258, 264, 281, 283, 304, 315, 334, 339, 351, 359, 382, 395, 404, 457, 462, 475, 506, 540, 605, 639, 664, 711]}, "(0, ζ, 0)": {"ζ = 0": [0, 0, 0, 50, 72, 74, 93, 112, 116, 128, 151, 168, 169, 172, 175, 182, 187, 201, 216, 222, 229, 263, 296, 300, 329, 329, 335, 336, 338, 349, 385, 389, 411, 437, 461, 473, 521, 540, 595, 639, 664, 711], "ζ = 1/2*": [34, 36, 42, 53, 84, 89, 99, 102, 124, 136, 151, 158, 161, 165, 172, 176, 186, 188, 200, 245, 248, 256, 288, 296, 307, 328, 335, 336, 346, 355, 384, 391, 411, 445, 461, 472, 516, 540, 600, 639, 664, 711], "ζ = 1": [-47, 52, 54, 78, 78, 102, 114, 123, 141, 145, 149, 150, 153, 163, 165, 166, 174, 181, 187, 254, 258, 264, 281, 283, 304, 315, 334, 339, 351, 359, 382, 395, 404, 457, 462, 475, 506, 540, 605, 639, 664, 711]}, "(0, 0, ζ)": {"ζ = 0": [0, 0, 0, 50, 72, 74, 93, 113, 116, 128, 151, 168, 170, 174, 175, 182, 201, 213, 216, 222, 229, 263, 269, 296, 329, 335, 336, 337, 338, 340, 349, 389, 411, 427, 473, 514, 519, 521, 540, 639, 698, 711], "ζ = 1/4*": [44, 47, 61, 63, 69, 87, 90, 98, 104, 120, 144, 163, 165, 165, 179, 193, 210, 214, 219, 239, 243, 259, 264, 305, 316, 321, 324, 332, 334, 339, 367, 380, 415, 430, 473, 512, 524, 528, 557, 626, 702, 711], "ζ = 1/2": [67, 67, 70, 70, 74, 74, 83, 83, 118, 118, 132, 132, 167, 167, 200, 200, 209, 209, 238, 238, 261, 261, 288, 288, 304, 304, 321, 321, 334, 334, 373, 373, 424, 424, 493, 493, 534, 534, 593, 593, 709, 709]}}, "density_of_states": {"bin_width_cm-1": 40, "percent_of_modes": [1, 7, 11, 11, 9, 5, 9, 9, 9, 6, 4, 3, 5, 3, 2, 2, 2, 3], "percent_imaginary": 0.3}, "mean_frequency_cm-1": null, "zero_point_energy_meV_per_atom": null, "vibrational_entropy_J_per_K_mol_atoms": null, "isochoric_heat_capacity_J_per_K_mol_atoms": null}, "structure": {"cell": {"a": 5.366, "b": 12.156, "c": 5.627}, "sites": [["Nd", "8f", 0, 0.1364, 0.4831], ["Ni", "4a", 0, 0, 0], ["O", "8e", 0.25, 0.4821, 0.25], ["O", "8f", 0, 0.1786, 0.0654]], "relaxed_in": "r²SCAN+U (U = 2.4 eV on Ni)", "starting_structure": "a measured one from the Crystallography Open Database"}, "ground_state": {"method": "r²SCAN+U", "program": "our DFT code", "energy_above_hull_meV_per_atom": 28, "magnetic_order_without_4f_moments": "antiferromagnetic"}, "notes_on_the_results": {"notes": ["There are imaginary modes at 2 of the 6 wavevectors that were calculated. The lowest calculated mode is 47i cm⁻¹ at the zone-boundary point q = (1, 0, 0) ≡ (0, 1, 0). It has 60% of its kinetic energy on O and 40% on Nd, and moves the atoms mostly along a. O moves furthest. So the crystal would distort at 0 K, unless zero-point motion prevents it. Heat can make such a structure stable, which harmonic phonons can't show. The interpolation between the waves goes down to 59i cm⁻¹, which may be its own error.", "The optical frequencies at Γ are without the shift of the longitudinal modes, which takes none above the highest.", "The sums over the modes don't count as values, since they need every mode to be real. With every imaginary mode, which is 0.3% of all, taken as a real one of the same size, the sums over the zone give a mean frequency of 288 cm⁻¹, a zero-point energy of 53.6 meV per atom, and at 298 K an entropy of 24.4 and a heat capacity of 20.7 J/(K·mol of atoms).", "The forces are those of its calculated antiferromagnetic order at 0 K.", "The dispersion's lines are in the reciprocal axes of the conventional cell, and run from Γ up to the wave that doubles the primitive cell. A point with * is interpolated, which is least sure for the lowest branches, and can make a real mode imaginary. At ζ = 0 the longitudinal modes have their shift for that direction. Here the interpolation may well make the lowest modes too soft."]}, "run_times": {"this_property": ["Our DFT code, r²SCAN+U single point, 62 runs (spin-polarised): from 12 s (14 atoms, 128 k-points) to 1.8 min (28 atoms, 64 k-points) on 16 vCPUs, summing to 51 min.", "Our DFT code, PBEsol+U single point (14 atoms, 48 k-points, spin-polarised): 17 s on 4 vCPUs (AMD EPYC).", "Our DFT code, PBEsol+U single point (14 atoms, 216 k-points, spin-polarised): 16 s on 16 vCPUs (AMD EPYC).", "Our DFT code, PBEsol+U relaxation (14 atoms, 48 k-points, spin-polarised, 6 steps): 29 s on 16 vCPUs (AMD EPYC).", "Our DFT code, PBEsol+U single point with band energies, 2 runs (14 atoms, 216 k-points, spin-polarised): 18 s (bands at 40 k-points) and 24 s (bands at 87 k-points) on 16 vCPUs (AMD EPYC).", "Our DFT code, PBEsol+U DFPT permittivity and Born charges with their ground state (14 atoms, 48 k-points, 192-point k-mesh for the field's response in a reduced basis, spin-polarised): 3.0 min on 16 vCPUs (AMD EPYC).", "phonopy, phonon spectrum and thermal properties from given force constants (14 atoms): 4 s on 4 vCPUs (AMD EPYC).", "phonopy, phonon density of states from given force constants (14 atoms): 2 s on 4 vCPUs (AMD EPYC).", "phonopy, phonon dispersion from given force constants (14 atoms): 2 s on 4 vCPUs (AMD EPYC).", "Together these used 15 vCPU-hours."]}}